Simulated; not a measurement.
{"formula": "YMgSb2", "space_group": "P4/nmm", "property": "relaxed structure and formation energy", "method": {"name": "r²SCAN+rVV10", "program": "dft"}, "notes": ["A learned potential took the relaxation's first steps, and DFT finished it. No distortion of lower symmetry was looked for, except any that an order of spins or orbitals brings, so the crystal may be unstable against one.", "In our tests the cohesive energies of 22 transition metals missed by 0.4 eV per atom on average, and a compound carries its elements' errors in proportion.", "The states at the Fermi level are averaged over about 0.1 eV.", "A label such as Sb1 counts that element's sites, in the structure's order.", "The formation energy is relative to hcp Y (ferromagnetic in r²SCAN+rVV10, unlike the real metal; the moments lower that metal by about 40 meV per Y atom), hcp Mg and rhombohedral Sb.", "Our list of phases has no other structure of this formula, so none was compared."], "structure": {"origin_choice": 2, "cell": {"a": 4.342, "c": 10.851}, "sites": [["Y", "2c", 0.25, 0.25, 0.2846], ["Mg", "2a", 0.75, 0.25, 0], ["Sb", "2b", 0.75, 0.25, 0.5], ["Sb", "2c", 0.25, 0.25, 0.8201]], "relaxed_in": "r²SCAN+rVV10", "before_relaxation": {"source": "a calculated one from the Alexandria database", "space_group": "P4/nmm", "origin_choice": 2, "cell": {"a": 4.388, "c": 10.834}, "sites": [["Y", "2c", 0.25, 0.25, 0.2839], ["Mg", "2a", 0.75, 0.25, 0], ["Sb", "2b", 0.75, 0.25, 0.5], ["Sb", "2c", 0.25, 0.25, 0.8182]]}}, "values": {"formation_energy_eV_per_atom": -0.785, "energy_above_hull_meV_per_atom": 122, "cohesive_energy_eV_per_atom": 3.72, "band_gap_eV": 0.0, "states_at_fermi_level_per_eV_per_atom": 0.24, "unenhanced_sommerfeld_coefficient_mJ_per_K2_per_mol_of_atoms": 0.57, "density_g_per_cm3": 5.79, "volume_Å3_per_atom": 25.57, "magnetic_order": "antiferromagnetic", "kind_of_order_is_decided_in_this_method": true, "net_moment_μB_per_formula_unit": 0.0, "formation_energy_with_spin_orbit_eV_per_atom": -0.784, "band_gap_with_spin_orbit_eV": 0.0, "states_at_fermi_level_with_spin_orbit_per_eV_per_atom": 0.24, "dimensions_of_bonding": 3, "is_polar": false, "nearest_neighbours_Å": {"Mg–Sb": 2.92, "Sb–Sb": 3.07, "Y–Sb": 3.19}, "neighbours": {"Y": "8 Sb (4 at 3.19 and 4 at 3.27 Å) and 4 Mg at 3.77 Å", "Mg": "4 Sb at 2.92 Å, 4 Mg at 3.07 Å and 4 Y at 3.77 Å", "Sb1": "4 Sb at 3.07 Å and 4 Y at 3.19 Å", "Sb2": "4 Mg at 2.92 Å and 4 Y at 3.27 Å"}, "lowest_mixture_of_other_formulas": [{"formula": "YSb", "space_group": "Fm-3m", "share_of_atoms": 0.5, "formation_energy_eV_per_atom": -1.405, "structure_is_from": "the Materials Project"}, {"formula": "Mg3Sb2", "space_group": "Ia-3", "share_of_atoms": 0.417, "formation_energy_eV_per_atom": -0.492, "structure_is_from": "the Materials Project"}, {"formula": "Sb", "share_of_atoms": 0.083}], "energy_above_that_mixture_meV_per_atom": 122}, "notes_on_the_results": {"notes": ["The values with spin–orbit coupling rest on a further run, with no atom moved and the spins started along c. All the others leave it out. The coupling's change in the states at the Fermi level is only rough, above all near a band's edge, since its tetrahedra aren't corrected for the bands' curvature.", "The hull is built from a list of measured and predicted phases of these elements, in the same method. Most of those were relaxed by a learned potential and then loosely by DFT, which in a few left the potential's cell as it was. Unlike the crystal, the competing phases and elements weren't searched for opposed orders of spins that no one atom holds, which could lower some of them.", "The Mg₃Sb₂ in the mixture lies 7 meV per atom below its usual form, which is in space group P-3m1 (COD 1539534).", "Each spin is spread over several atoms or lies between them. The spin density's absolute value adds up to 0.52 μB per formula unit, and the moments within atomic spheres, without their signs, to 0.18. The state that counts as parallel spins has a net moment of 0.49 μB per formula unit. DFT often gives a metal weak moments that the real one lacks, so this one's may not be real.", "Its electrons could fill whole bands, but these overlap the next by at least 1.38 eV."], "on_the_method": {"known_error": "On compounds with a large volume per atom in our tests, it missed measured formation enthalpies by 0.06 eV per atom and volumes by 1.7% on average. Its competing phases and elements may have used any of our builds. Put on one zero, their energies agreed within 0.13 meV per atom in nine of ten, but about one magnetic run in fifty ended in another state."}}, "run_times": {"relaxation_and_ground_state": ["The learned potential PET-MAD, first guess at the structure, which DFT may not use (8 atoms): 8 s on 4 vCPUs (Intel Xeon).", "r²SCAN+rVV10 single point, 7 runs (8 atoms): from 8 s (192 k-points, light settings) to 21 s (192 k-points, spin-polarised, light settings) on 4 vCPUs (AMD EPYC), summing to 96 s.", "r²SCAN+rVV10 single point, 5 runs (spin-polarised): from 9 s (8 atoms, 432 k-points) to 16 s (16 atoms, 96 k-points, light settings) on 16 vCPUs (AMD EPYC), summing to 56 s.", "r²SCAN+rVV10 relaxation, 2 runs (8 atoms, 196 k-points): 9 s (5 steps) and 20 s (spin-polarised, 6 steps) on 16 vCPUs (AMD EPYC).", "r²SCAN+rVV10 single point, 15 runs (spin-polarised): from 19 s (8 atoms, 108 k-points, light settings) to 2.2 min (16 atoms, 256 k-points) on 4 vCPUs (Intel Xeon), summing to 16 min.", "r²SCAN+rVV10 single point with band energies (16 atoms, 256 k-points, bands at 75 k-points, spin-polarised): 4.9 min on 4 vCPUs (Intel Xeon).", "r²SCAN+rVV10 single point with density of states (16 atoms, 50 k-points, 400-point k-mesh for the density of states, spin-polarised): 80 s on 4 vCPUs (Intel Xeon).", "r²SCAN+rVV10+SOC single point with density of states (16 atoms, 50 k-points, 400-point k-mesh for the density of states): 5.2 min on 16 vCPUs (Intel Xeon).", "Together these used 3.3 vCPU-hours."]}}